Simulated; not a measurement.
{"formula": "LaEuZr2O7", "space_group": "Imma", "property": "Bader charges", "method": {"name": "r²SCAN, with Bader's analysis of the density", "program": "our DFT code", "known_error": "In our tests on over 100 crystals, our DFT code's and VASP's mean charges of an element differed by 0.01 e in the median, and by about 0.3 e at most, in perchlorates, where our DFT code's match a calculation with all the electrons."}, "notes": ["A Bader charge is not an oxidation state: in a salt it's usually smaller, and in an alloy it also counts how the atoms share the space.", "Our own script averages the atoms' charges, and gives any maximum of the density on a bond between two like atoms of a non-metal or metalloid to those atoms.", "The remaining notes are on the crystal's structure and ground state.", "r²SCAN puts Eu's filled 4f levels too high, which narrows the gap of a compound of divalent Eu or closes it, and its volume can be 5% too small. It also binds trivalent Eu too weakly, by about 0.6 eV for each Eu atom beyond its usual error, in our test against measurement.", "Beside the open 4f shell of trivalent Ce, Eu or Yb, the gap in r²SCAN usually opens at the 4f levels, and was 4 to 8 times too narrow in our tests on five oxides.", "r²SCAN can choose the wrong magnetic order, or give one to a crystal that really has none."], "caution": "The crystal's structure or ground state is in some doubt; see the notes after the results.", "values": {"mean_charges_e": {"La": 2.17, "Eu": 2.1, "Zr": 2.68, "O": -1.38}, "mean_basin_volumes_Å3": {"La": 18.0, "Eu": 15.5, "Zr": 10.1, "O": 14.3}}, "structure": {"cell": {"a": 7.568, "b": 7.58, "c": 10.718}, "sites": [["La", "4a", 0, 0, 0], ["Eu", "4c", 0.25, 0.25, 0.25], ["Zr", "4b", 0, 0, 0.5], ["Zr", "4d", 0.25, 0.25, 0.75], ["O", "4e", 0, 0.25, 0.1326], ["O", "4e", 0, 0.25, 0.416], ["O", "4e", 0, 0.25, 0.8335], ["O", "16j", 0.2082, 0.0403, 0.6258]], "relaxed_in": "r²SCAN", "starting_structure": "a guess, made by putting other elements into another crystal's structure, and relaxing or resizing it with learned potentials"}, "ground_state": {"method": "r²SCAN", "program": "our DFT code", "energy_above_hull_meV_per_atom": 2, "magnetic_order": "ferromagnetic", "kind_of_order_is_decided_in_this_method": false}, "notes_on_the_results": {"notes": ["The remaining notes are on the crystal's structure and ground state.", "Its Eu has a moment of about 6 μB, which marks it as trivalent, or nearly so. The real trivalent ion has no moment in its ground state, since its orbital moment, which is left out here, cancels its spin. r²SCAN also puts its one empty majority-spin 4f level at or just above the Fermi level, which closes any real gap or makes it far too narrow.", "The magnetic order is undecided, since the lowest states are too close to rank with confidence.", "The gap depends on the order: in r²SCAN and on the same k-points, another state, with opposed spins and no net moment, has a gap that is 0.06 eV wider."]}, "run_times": {"this_property": ["Our DFT code, r²SCAN single point with Bader charges (22 atoms, 128 k-points, spin-polarised): 26 s on 16 vCPUs (AMD EPYC)."]}}